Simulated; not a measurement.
{"formula": "ScMgZnGa", "space_group": "F-43m", "property": "plasma frequency and Fermi velocity", "method": {"name": "r²SCAN", "program": "The DFT code and BoltzTraP2 26.3.1", "known_error": "In our tests on 28 metals, its plasma frequencies missed the measured ones by 13% in the median and were mostly too high, most of all in the magnets Fe and FeSn, at 1.7 and 2.6 times the measured."}, "notes": ["BoltzTraP2 interpolated the bands from 624 irreducible k-points. The sums over the Fermi surface are at 300 K, without spin–orbit coupling. The plasma frequency is Drude's, unscreened. All electrons are taken to have one mean free path λ, which isn't calculated. Correlations that make electrons heavier are left out."], "values": {"plasma_frequency_eV": 4.45, "rms_fermi_velocity_1e5_m_per_s": 7.23, "resistivity_times_mean_free_path_1e-16_ohm_m2": 18.9}, "structure": {"cell": {"a": 6.583}, "sites": [["Sc", "4a", 0, 0, 0], ["Mg", "4b", 0.5, 0.5, 0.5], ["Zn", "4c", 0.25, 0.25, 0.25], ["Ga", "4d", 0.75, 0.75, 0.75]], "relaxed_in": "r²SCAN", "starting_structure": "a calculated one from the Open Quantum Materials Database"}, "ground_state": {"method": "r²SCAN", "program": "dft", "energy_above_hull_meV_per_atom": 82, "magnetic_order": "none"}, "notes_on_the_results": {"notes": ["On their own k-mesh, these sums have 0.26 states per eV and atom at the Fermi level."]}, "run_times": {"this_property": ["r²SCAN single point with band energies, 7 runs (4 atoms, 9×9×9 k-mesh): from 5 s (bands at 45 k-points) to 17 s (bands at 320 k-points) on 4 vCPUs (AMD EPYC), summing to 80 s.", "BoltzTraP2, band interpolation and Boltzmann transport, 4 runs (4 atoms): from 7 s (2 bands, 45 irreducible k-points) to 12 s (3 bands, 624 irreducible k-points) on 4 vCPUs (Intel Xeon), summing to 37 s.", "Together these used 7.8 vCPU-minutes."]}}